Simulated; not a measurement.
{"formula": "La2YbSe4", "space_group": "I-42d", "property": "relaxed structure and formation energy", "method": {"name": "r²SCAN+rVV10", "program": "dft", "known_error": "On compounds with a large volume per atom in our tests, it missed measured formation enthalpies by 0.06 eV per atom and volumes by 1.7% on average. Its competing phases and elements may have used any of our builds. Put on one zero, their energies agreed within 0.13 meV per atom in nine of ten, but about one magnetic run in fifty ended in another state."}, "notes": ["A learned potential took the relaxation's first steps, and DFT finished it. No distortion of lower symmetry was looked for, except any that an order of spins or orbitals brings, so the crystal may be unstable against one.", "The values with spin–orbit coupling rest on a further run, with no atom moved. All the others leave it out.", "The hull is built from a list of measured and predicted phases of these elements, in the same method. Most of those were relaxed by a learned potential and then loosely by DFT, which in a few left the potential's cell as it was.", "The formation energy is relative to double hcp La, fcc Yb and trigonal Se.", "r²SCAN binds trivalent Yb too weakly, by about 0.6 eV for each Yb atom beyond its usual error, and divalent YbCl₂ by 0.4, in our tests against measurement.", "Its two gaps alone don't show whether spin–orbit coupling has inverted the bands.", "With spin–orbit coupling a gap in r²SCAN+rVV10 is usually too narrow, unless the bands are inverted, so it needn't be nearer the real one than the gap without."], "caution": "Some of these results are doubtful; see the notes after them.", "values": {"formation_energy_eV_per_atom": -2.337, "energy_above_hull_meV_per_atom": 2, "cohesive_energy_eV_per_atom": 5.41, "band_gap_eV": 0.37, "gap_is_direct": false, "least_direct_gap_eV": 0.38, "density_g_per_cm3": 7.06, "volume_Å3_per_atom": 25.75, "magnetic_order": "none", "formation_energy_with_spin_orbit_eV_per_atom": -2.327, "band_gap_with_spin_orbit_eV": 0.12, "least_direct_gap_with_spin_orbit_eV": 0.12, "dimensions_of_bonding": 3, "is_polar": false, "nearest_neighbours_Å": {"Yb–Se": 2.96, "La–Se": 3.0}, "neighbours": {"La": "8 Se at 3.00 to 3.25 Å", "Yb": "8 Se (4 at 2.96 and 4 at 3.22 Å)", "Se": "2 Yb at 2.96 and 3.22 Å and 4 La at 3.00 to 3.25 Å"}, "lowest_mixture_of_other_formulas": [{"formula": "La2Se3", "space_group": "Pnma", "share_of_atoms": 0.714, "formation_energy_eV_per_atom": -2.356, "structure_is_by_analogy": true}, {"formula": "YbSe", "space_group": "Fm-3m", "share_of_atoms": 0.286, "formation_energy_eV_per_atom": -2.295, "structure_is_from": "the Materials Project"}], "energy_above_that_mixture_meV_per_atom": 2}, "structure": {"cell": {"a": 8.94, "c": 9.02}, "sites": [["La", "8d", 0.373, 0.25, 0.125], ["Yb", "4a", 0, 0, 0], ["Se", "16e", 0.0725, 0.1806, 0.2998]], "relaxed_in": "r²SCAN+rVV10", "before_relaxation": {"source": "a guess, made by putting other elements into another crystal's structure, and relaxing or resizing it with learned potentials", "space_group": "I-42d", "cell": {"a": 8.992, "c": 9.045}, "sites": [["La", "8d", 0.3715, 0.25, 0.125], ["Yb", "4a", 0, 0, 0], ["Se", "16e", 0.0717, 0.1811, 0.3008]]}}, "notes_on_the_results": {"notes": ["With a gap as narrow as this crystal's, r²SCAN+rVV10 can put the wrong valley lowest, as it does in Ge.", "Through its 8 Se, La shares faces with 4 La and 4 Yb, edges with 4 La, and corners with 4 La and 4 Yb. Through its 8 Se, Yb shares faces with 8 La, edges with 4 Yb, and corners with 8 La.", "Learned potentials relaxed some other structures of this formula and put them higher, and DFT didn't calculate them. The nearest is in space group Pnma, and is estimated to lie about 85 meV per atom higher.", "The relaxed crystal is itself among the listed phases, one built by analogy with a form of SrLa₂Se₄.", "No moments survive from a start with parallel spins.", "The band gap is indirect, from the zone-boundary point k = (0, 0, 1) to Γ. The least direct gap lies at Γ. r²SCAN puts ytterbium's filled 4f states too high, so the real gap may be much wider than r²SCAN's. Here k is in the reciprocal axes of the conventional cell."]}, "run_times": {"relaxation_and_ground_state": ["The learned potential PET-MAD, first guess at the structure, which DFT may not use (14 atoms): 9 s on 4 vCPUs (AMD EPYC).", "r²SCAN+rVV10 single point, 5 runs (14 atoms): from 16 s (32 k-points, light settings) to 51 s (3×3×3 k-mesh, spin-polarised) on 4 vCPUs, summing to 2.5 min.", "r²SCAN+rVV10 relaxation (14 atoms, 4×4×4 k-mesh, 5 steps): 18 s on 16 vCPUs (Intel Xeon).", "r²SCAN+rVV10 single point (14 atoms, 32 k-points, spin-polarised, light settings): 70 s on 4 vCPUs (Intel Xeon).", "r²SCAN+rVV10 single point with band energies (14 atoms, 4×4×4 k-mesh, bands at 60 k-points): 25 s on 16 vCPUs (Intel Xeon).", "r²SCAN+rVV10 single point with band energies (14 atoms, 4×4×4 k-mesh, bands at 19 k-points): 28 s on 4 vCPUs (Intel Xeon).", "r²SCAN+rVV10+SOC single point with band energies, 2 runs (14 atoms, 32 k-points): 38 s (with a search for the band edges over many further k-points) and 53 s (bands at 9 k-points) on 16 vCPUs (Intel Xeon).", "Together these used 53 vCPU-minutes."]}}